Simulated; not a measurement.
{"formula": "Zr3NiIrPdAl3", "space_group": "P-6", "property": "electric field gradients and quadrupole couplings", "method": {"name": "r²SCAN", "program": "our DFT code", "known_error": "These runs use's own PAW data, which differ from the ground state's."}, "notes": ["The gradients are for atoms at rest. Vzz is the tensor's principal value of largest size. A coupling is the size of eQVzz/h, for the isotope's tabulated quadrupole moment Q (Stone, IAEA, INDC(NDS)-0833, 2021).", "Spin–orbit coupling is left out, which can move the gradients at and beside Ir. In our tests it moved some heavy elements' by next to nothing, and Bi's in Bi₂Se₃ by over half."], "caution": "Some of these results are doubtful; see the notes after them.", "structure": {"cell": {"a": 7.154, "c": 3.444}, "sites": [["Zr", "3j", 0.0084, 0.4043, 0], ["Ni", "1a", 0, 0, 0], ["Ir", "1d", "1/3", "2/3", 0.5], ["Pd", "1f", "2/3", "1/3", 0.5], ["Al", "3k", 0.2468, 0.2444, 0.5]], "relaxed_in": "r²SCAN", "starting_structure": "a calculated one from the Open Quantum Materials Database"}, "values": {"sites": {"Zr": {"Vzz_1e21_V_per_m2": 4.5, "asymmetry": 0.2, "isotope": "91Zr", "quadrupole_coupling_size_MHz": 19.2, "highest_NQR_line_MHz": 5.7}, "Ni": {"Vzz_1e21_V_per_m2": 3.61, "asymmetry": 0.0, "isotope": "61Ni", "quadrupole_coupling_size_MHz": 14.1, "highest_NQR_line_MHz": 7.06}, "Ir": {"Vzz_1e21_V_per_m2": 48.6, "asymmetry": 0.0, "Vzz_axis": "along c", "isotope": "191Ir", "quadrupole_coupling_size_MHz": 959, "highest_NQR_line_MHz": 480}, "Pd": {"Vzz_1e21_V_per_m2": 15.5, "asymmetry": 0.0, "isotope": "105Pd", "quadrupole_coupling_size_MHz": 248, "highest_NQR_line_MHz": 74.3}, "Al": {"Vzz_1e21_V_per_m2": 0.94, "asymmetry": 0.61, "isotope": "27Al", "quadrupole_coupling_size_MHz": 3.33, "highest_NQR_line_MHz": 0.94}}}, "ground_state": {"method": "r²SCAN", "program": "our DFT code", "energy_above_hull_meV_per_atom": 0, "magnetic_order": "none"}, "notes_on_the_results": {"notes": ["By Löwdin's projections in our DFT code, Ir's d orbitals hold 7.98 electrons, and dxy + dx²−y² − (dxz + dyz)/2 − dz² is +0.01, with z along the axis of Vzz. These counts move charge from anions to cations, so they compare only between sites with like neighbours, and to about 0.03 electron. A positive imbalance makes Vzz more positive, but uneven p orbitals, which aren't counted, often outweigh it.", "The gradient at Pd is what is left of large parts that cancel. In our repeats of gradients over 0.3 × 10²¹ V/m² that passed our other checks, our DFT code's and VASP's sizes differed by over a quarter at 3 of 36 sites of Pd.", "The gradient at Ir is less sure than the known error says.", "The gradient at Ni is less sure than the known error says. In our repeats of gradients over 0.3 × 10²¹ V/m² that passed our other checks, our DFT code's and VASP's sizes differed by over a quarter at 17 of 48 sites of Ni, against 4% of the sites of most other elements.", "At Zr, Ni, Pd and Al, a coarser mesh of k-points may change the gradient by up to a quarter, or by 0.04 × 10²¹ V/m² where it is small."]}, "run_times": {"this_property": ["Our DFT code, r²SCAN single point with electric field gradients (9 atoms, 3,456 k-points): 69 s on 4 vCPUs (Intel Xeon).", "Our DFT code, r²SCAN single point with electric field gradients on a coarser k-mesh as a check (9 atoms, 1,539 k-points): 44 s on 4 vCPUs (Intel Xeon).", "Our DFT code, r²SCAN single point (9 atoms, 686 k-points): 37 s on 4 vCPUs (AMD EPYC).", "Together these used 10 vCPU-minutes."]}}